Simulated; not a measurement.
{"formula": "BaTa6O16", "space_group": "Amm2", "property": "Pockels effect", "method": {"name": "r²SCAN perturbation theory for χ⁽²⁾, the Raman tensors, the Born charges and the vibrations at Γ, in a clamped cell at 0 K and at low optical frequency", "program": "The DFT code, with our own scripts for combining those by Veithen, Gonze and Ghosez's formula", "known_error": "In our tests of χ⁽²⁾, from which the electrons' part follows, on 17 crystals with gaps over 1.5 eV in r²SCAN, a main entry was typically 15% from the one measured with infrared light and at worst 3 times it, in NaNO₂, and small entries were far rougher."}, "notes": ["The electrons' response keeps r²SCAN's own gap, which is about 2.7 eV on its k-mesh, though a mesh can miss the band edges. The electrons' part of r doesn't rest on the vibrations, and is given for its own best directions.", "The values leave out spin–orbit coupling.", "The remaining notes are on the crystal's structure and ground state.", "The gap in r²SCAN is typically 20 to 30% too narrow, by our tests."], "caution": "Some of these results are doubtful; see the notes after them.", "structure": {"cell": {"a": 3.882, "b": 10.283, "c": 15.124}, "sites": [["Ba", "2a", 0, 0, -0.0001], ["Ta", "2b", 0.5, 0, 0.1943], ["Ta", "2b", 0.5, 0, 0.4074], ["Ta", "4e", 0.5, 0.1852, 0.5848], ["Ta", "4e", 0.5, 0.1858, 0.8334], ["O", "2a", 0, 0, 0.1856], ["O", "2a", 0, 0, 0.4032], ["O", "2b", 0.5, 0, 0.5427], ["O", "2b", 0.5, 0, 0.8777], ["O", "4d", 0, 0.1763, 0.8515], ["O", "4d", 0, 0.1908, 0.5812], ["O", "4e", 0.5, 0.1225, 0.2944], ["O", "4e", 0.5, 0.1269, 0.0951], ["O", "4e", 0.5, 0.1504, 0.7112], ["O", "4e", 0.5, 0.1983, 0.4473]], "relaxed_in": "r²SCAN", "starting_structure": "a calculated one from the Materials Project"}, "values": {"largest_r_pm_per_V": null, "largest_n3r_pm_per_V": null, "largest_n3r_over_the_permittivity_along_the_field_pm_per_V": null, "largest_electrons_part_pm_per_V": 0.37, "refractive_indices_for_light_polarised": {"along a": 2.401, "along b": 2.126, "along c": 2.196}}, "ground_state": {"method": "r²SCAN", "program": "dft", "energy_above_hull_meV_per_atom": 7, "magnetic_order": "none"}, "notes_on_the_results": {"notes": ["No r is given. A vibration at Γ is imaginary, at 55i cm⁻¹, so in r²SCAN the crystal would distort, unless zero-point motion or heat holds it. The ions' response is given only at a minimum. That vibration's kinetic energy is 87% Ta and 11% O. Moving the atoms along the vibration at 55i cm⁻¹ would lower the space group to Cm."]}, "run_times": {"this_property": ["r²SCAN DFPT Raman tensors and χ⁽²⁾ with their ground state (23 atoms, 16 k-points, 128-point k-mesh for the density and further k-points of its own for the field's response): 7.4 min on 16 vCPUs (AMD EPYC).", "r²SCAN DFPT Γ-point phonons, permittivity and Born charges with their ground state (23 atoms, 40 k-points, further k-points of its own for the field's response): 78 s on 16 vCPUs (AMD EPYC).", "Together these used 2.3 vCPU-hours."]}}